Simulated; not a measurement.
{"formula": "Ba3Al4O9", "space_group": "P-1", "property": "electronic permittivity and Born charges", "method": {"name": "HSE06 perturbation theory, with the ions held, on the structure from r²SCAN", "program": "dft", "known_error": "In our tests of HSE06 on 19 crystals without moments, the electronic permittivity was typically 2% from the measured one, and at worst 35% too low."}, "notes": ["The indices and the reflectance, at normal incidence, hold well below the gap and above the vibrations, and the polarisability is by Clausius and Mossotti's relation. A single permittivity is a mean over directions, and the single index and the reflectance follow from the mean electronic permittivity. The principal indices are listed lowest first, and the birefringence is their spread.", "Tensors have x along a and y in the plane of a and b, and a Born tensor is that of the atom at its site's listed position, with a row for each direction of the field. An element's sites are numbered in the structure's order.", "The structure's stability wasn't tested in HSE06.", "The remaining notes are on the crystal's structure and ground state.", "The gap in r²SCAN is typically 20 to 30% too narrow, by our tests."], "structure": {"cell": {"a": 6.934, "b": 8.154, "c": 9.764, "alpha": 85.05, "beta": 73.61, "gamma": 73.7}, "sites": [["Ba", "2i", 0.0485, 0.0545, 0.1945], ["Ba", "2i", 0.1764, 0.5607, 0.1523], ["Ba", "2i", 0.3032, 0.2176, 0.4627], ["Al", "2i", 0.2607, 0.7221, 0.433], ["Al", "2i", 0.3338, 0.5581, 0.7323], ["Al", "2i", 0.414, 0.1848, 0.8057], ["Al", "2i", 0.4339, 0.8225, 0.9112], ["O", "2i", 0.0386, 0.7902, 0.371], ["O", "2i", 0.2044, 0.6995, 0.6196], ["O", "2i", 0.2317, 0.382, 0.7913], ["O", "2i", 0.2809, 0.0292, 0.8796], ["O", "2i", 0.2953, 0.6813, 0.8825], ["O", "2i", 0.3101, 0.2308, 0.1939], ["O", "2i", 0.3985, 0.5183, 0.3546], ["O", "2i", 0.4162, 0.7982, 0.0947], ["O", "2i", 0.4236, 0.8656, 0.3731]], "relaxed_in": "r²SCAN", "starting_structure": "a guess, made by putting other elements into another crystal's structure, and relaxing or resizing it with learned potentials"}, "values": {"electronic_permittivity": 2.85, "refractive_index": 1.69, "principal_refractive_indices": [1.682, 1.688, 1.695], "birefringence": 0.013, "reflectance_below_the_gap": 0.066, "electronic_polarisability_Å3_per_formula_unit": 23.2, "electronic_permittivity_tensor": [[2.85, 0, -0.02], [0, 2.85, -0.01], [-0.02, -0.01, 2.85]], "born_charges_e": [{"site": "Ba1", "mean": 2.61, "tensor": [[2.81, -0.08, -0.13], [-0.07, 2.73, 0.02], [-0.08, 0.01, 2.29]]}, {"site": "Ba2", "mean": 2.59, "tensor": [[2.59, -0.02, -0.03], [-0.01, 2.69, 0.01], [0, 0, 2.48]]}, {"site": "Ba3", "mean": 2.6, "tensor": [[2.63, 0.19, -0.08], [0.18, 2.23, -0.07], [-0.1, -0.09, 2.93]]}, {"site": "Al1", "mean": 2.46, "tensor": [[2.49, -0.04, 0.1], [-0.05, 2.31, -0.02], [0.04, 0, 2.59]]}, {"site": "Al2", "mean": 2.5, "tensor": [[2.41, 0.02, 0.04], [-0.06, 2.67, 0.02], [0.07, 0.01, 2.42]]}, {"site": "Al3", "mean": 2.56, "tensor": [[2.5, 0.02, 0.03], [0.03, 2.66, -0.24], [-0.04, -0.21, 2.53]]}, {"site": "Al4", "mean": 2.42, "tensor": [[2.34, 0.02, -0.07], [0.02, 2.38, 0.09], [-0.09, 0.07, 2.54]]}, {"site": "O1", "mean": -2.1, "tensor": [[-2.3, 0.09, 0.3], [0.1, -1.85, 0.08], [0.31, 0.08, -2.14]]}, {"site": "O2", "mean": -1.91, "tensor": [[-1.64, 0.32, -0.14], [0.31, -1.75, 0.04], [-0.17, 0.08, -2.35]]}, {"site": "O3", "mean": -1.9, "tensor": [[-2.14, 0.08, 0.18], [0.09, -2.1, 0.13], [0.13, 0.09, -1.45]]}, {"site": "O4", "mean": -1.9, "tensor": [[-1.95, -0.12, 0.07], [-0.1, -2.09, 0.21], [0.08, 0.24, -1.67]]}, {"site": "O5", "mean": -1.94, "tensor": [[-1.82, -0.22, -0.18], [-0.23, -1.88, -0.15], [-0.2, -0.16, -2.12]]}, {"site": "O6", "mean": -2.12, "tensor": [[-2.09, -0.14, 0.12], [-0.12, -2.18, -0.01], [0.14, -0.02, -2.08]]}, {"site": "O7", "mean": -1.95, "tensor": [[-1.91, 0.11, 0.07], [0.15, -2.23, -0.15], [0.09, -0.14, -1.72]]}, {"site": "O8", "mean": -1.97, "tensor": [[-1.97, -0.07, -0.25], [-0.06, -1.68, 0.02], [-0.2, 0, -2.26]]}, {"site": "O9", "mean": -1.95, "tensor": [[-1.94, -0.16, -0.01], [-0.16, -1.91, 0.02], [0.02, 0.03, -1.99]]}]}, "ground_state": {"method": "r²SCAN", "program": "dft", "energy_above_hull_meV_per_atom": 0, "magnetic_order": "none"}, "run_times": {"this_property": ["HSE06 single point (32 atoms, 8 k-points): 28 s on 16 vCPUs (AMD EPYC).", "HSE06 DFPT permittivity and Born charges with their ground state (32 atoms, 8 k-points): 7.3 min on 32 vCPUs (AMD EPYC).", "Together these used 4.0 vCPU-hours."]}}